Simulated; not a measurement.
{"formula": "C21H18Si", "space_group": "P-1", "property": "spin–orbit splittings at the band edges", "method": {"name": "r²SCAN with spin–orbit coupling", "program": "dft", "known_error": "In our tests on 11 semiconductors with no atom heavier than tellurium, r²SCAN's split-off energies were typically 5% under the measured ones (in Carrier and Wei, arXiv:cond-mat/0403409), while its gaps are usually too narrow, and its spin splittings have had only one test against measurement (Sakano et al., arXiv:1205.3005)."}, "notes": ["The bands, and so the gap, were made self-consistent with spin–orbit coupling, with no atom moved.", "The crystal has an inversion, which with time reversal keeps every level twofold, so no band's spins are split.", "Coordinates of k are in the reciprocal axes of the conventional cell.", "The remaining notes are on the crystal's structure and ground state.", "In a crystal of molecules, the gap in r²SCAN+rVV10 was typically 35 to 45% narrower than by G₀W₀ in our tests."], "values": {"r²SCAN_gap_without_the_coupling_eV": 4.19, "r²SCAN_gap_with_the_coupling_eV": 4.19, "valence_top_at": "near k = (0.25, −0.04, 0.04)", "conduction_bottom_at": "zone-boundary point k = (0, 0, 0.5)", "valence_spin_splitting_meV": 0, "valence_spin_splitting_coefficient_α_eV_Å": 0, "conduction_spin_splitting_meV": 0, "conduction_spin_splitting_coefficient_α_eV_Å": 0}, "structure": {"cell": {"a": 9.548, "b": 9.475, "c": 10.069, "alpha": 77.94, "beta": 64.23, "gamma": 72.66}, "sites": [["Si", "2i", 0.1331, 0.2088, 0.086], ["C", "2i", 0.0881, 0.7198, 0.8182], ["C", "2i", 0.0713, 0.2215, 0.8284], ["C", "2i", 0.1142, 0.2088, 0.6798], ["C", "2i", 0.1566, 0.5827, 0.7579], ["C", "2i", 0.1729, 0.0228, 0.3332], ["C", "2i", 0.1915, 0.8033, 0.81], ["C", "2i", 0.1753, 0.4258, 0.345], ["C", "2i", 0.1865, 0.1846, 0.8886], ["C", "2i", 0.2014, 0.028, 0.1836], ["C", "2i", 0.2143, 0.8899, 0.4123], ["C", "2i", 0.2082, 0.3909, 0.2245], ["C", "2i", 0.2403, 0.3514, 0.0815], ["C", "2i", 0.2725, 0.8947, 0.1161], ["C", "2i", 0.2743, 0.1608, 0.5878], ["C", "2i", 0.2837, 0.7588, 0.3432], ["C", "2i", 0.322, 0.5304, 0.6919], ["C", "2i", 0.3124, 0.7611, 0.1951], ["C", "2i", 0.3565, 0.7504, 0.7462], ["C", "2i", 0.3473, 0.1347, 0.7941], ["C", "2i", 0.3908, 0.1239, 0.6451], ["C", "2i", 0.4219, 0.614, 0.6867], ["H", "2i", 0.0541, 0.7385, 0.1023], ["H", "2i", 0.0222, 0.2372, 0.6365], ["H", "2i", 0.0808, 0.5151, 0.762], ["H", "2i", 0.1157, 0.1237, 0.3893], ["H", "2i", 0.1426, 0.9112, 0.8537], ["H", "2i", 0.147, 0.4561, 0.4514], ["H", "2i", 0.1912, 0.8881, 0.528], ["H", "2i", 0.2071, 0.4504, 0.0126], ["H", "2i", 0.2949, 0.8946, 0.0008], ["H", "2i", 0.3144, 0.6556, 0.406], ["H", "2i", 0.3082, 0.1535, 0.4714], ["H", "2i", 0.3722, 0.4234, 0.6467], ["H", "2i", 0.3636, 0.6582, 0.1424], ["H", "2i", 0.3686, 0.3056, 0.0217], ["H", "2i", 0.4346, 0.8156, 0.7421], ["H", "2i", 0.4407, 0.1057, 0.8361], ["H", "2i", 0.4492, 0.4259, 0.3628], ["H", "2i", 0.5159, 0.0884, 0.5732]], "relaxed_in": "r²SCAN+rVV10", "starting_structure": "a measured one from the Crystallography Open Database"}, "ground_state": {"method": "r²SCAN+rVV10", "program": "dft", "energy_above_hull_meV_per_atom": 211, "magnetic_order": "none"}, "notes_on_the_results": {"notes": ["Without the coupling, neither edge is a threefold level that lies clear of the other bands, so no split-off energy is given.", "The remaining notes are on the crystal's structure and ground state.", "Its volume ends 5% smaller than in the measured structure from which it began. The calculation leaves out thermal and zero-point expansion."]}, "run_times": {"this_property": ["r²SCAN single point, 2 runs (80 atoms): 13 s (18 k-points) and 14 s (60 k-points) on 16 vCPUs.", "r²SCAN single point with band energies, 2 runs (80 atoms, 18 k-points): 20 s (bands at 29 k-points) and 59 s (bands at 68 k-points) on 16 vCPUs (Intel Xeon).", "r²SCAN+SOC single point with band energies (80 atoms, 18 k-points, with a search for the band edges over many further k-points): 48 s on 16 vCPUs (Intel Xeon).", "Together these used 41 vCPU-minutes."]}}